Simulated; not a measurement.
{"formula": "Fe5Ga", "space_group": "C2/m", "property": "relaxed structure and formation energy", "method": {"name": "r²SCAN", "program": "dft", "known_error": "On magnetic metals in our tests, it missed measured formation enthalpies by 0.08 eV per atom and volumes by 2% on average. Its competing phases and elements may have used one too. Put on one zero, their energies agreed within 0.13 meV per atom in nine of ten, but about one magnetic run in fifty ended in another state."}, "notes": ["A learned potential took the relaxation's first steps, and DFT finished it. No distortion of lower symmetry was looked for, except any that an order of spins or orbitals brings, so the crystal may be unstable against one.", "The hull is built from a list of measured and predicted phases of these elements, in the same method. Most of those were relaxed by a learned potential and then loosely by DFT, which in a few left the potential's cell as it was.", "In our tests the cohesive energies of 22 transition metals missed by 0.4 eV per atom on average, and a compound carries its elements' errors in proportion.", "The states at the Fermi level are averaged over about 0.1 eV.", "A label such as Fe1 counts that element's sites, in the structure's order.", "The formation energy is relative to ferromagnetic bcc Fe and α-Ga.", "r²SCAN puts the magnetic metals Cr, Fe and Co too low in energy beside many of their compounds, so one that has been made can seem unstable, most of all where that element is among its competing phases. In our tests, the formation energies of CoSb, Co₂P, Zr₂Co, HfCo₂, FeGe, FeSi and Cr₃Si lay about 0.1 to 0.2 eV per atom above measured ones, but those of Pt's alloys with Cr or Fe (CrPt₃, FePt, FePt₃ and Fe₃Pt) lay about as far below.", "r²SCAN can give a metal moments that are too large, or that the real one lacks, and can choose the wrong order."], "values": {"formation_energy_eV_per_atom": -0.09, "energy_above_hull_meV_per_atom": 0, "cohesive_energy_eV_per_atom": 4.45, "band_gap_eV": 0.0, "states_at_fermi_level_per_eV_per_atom": 0.47, "unenhanced_sommerfeld_coefficient_mJ_per_K2_per_mol_of_atoms": 1.11, "density_g_per_cm3": 8.07, "volume_Å3_per_atom": 11.96, "magnetic_order": "ferromagnetic", "kind_of_order_is_decided_in_this_method": true, "net_moment_μB_per_formula_unit": 12.59, "dimensions_of_bonding": 3, "is_polar": false, "nearest_neighbours_Å": {"Fe–Fe": 2.43, "Fe–Ga": 2.51}, "neighbours": {"Fe1": "12 Fe (6 at 2.47 to 2.49 and 6 at 2.87 to 2.88 Å) and 2 Ga at 2.51 Å", "Fe2": "11 Fe (6 at 2.43 to 2.51 and 5 at 2.88 to 2.97 Å) and 3 Ga (2 at 2.52 and 1 at 2.81 Å)", "Fe3": "11 Fe (7 at 2.46 to 2.51 and 4 at 2.85 to 2.94 Å) and 3 Ga (1 at 2.54 and 2 at 2.85 Å)", "Ga": "14 Fe at 2.51 to 2.85 Å"}, "lowest_mixture_of_other_formulas": [{"formula": "Fe7Ga", "space_group": "I4/mmm", "share_of_atoms": 0.667, "formation_energy_eV_per_atom": -0.064, "structure_is_from": "Alexandria"}, {"formula": "Fe3Ga", "space_group": "Pm-3m", "share_of_atoms": 0.333, "formation_energy_eV_per_atom": -0.126, "structure_is_from": "the Materials Project"}], "energy_above_that_mixture_meV_per_atom": -5}, "structure": {"cell": {"a": 8.651, "b": 4.078, "c": 5.019, "beta": 125.85}, "sites": [["Fe", "2a", 0, 0, 0], ["Fe", "4i", 0.3284, 0, 0.1534], ["Fe", "4i", 0.3388, 0, 0.6638], ["Ga", "2c", 0, 0, 0.5]], "relaxed_in": "r²SCAN", "before_relaxation": {"source": "a guess, made by putting other elements into another crystal's structure, and relaxing or resizing it with learned potentials", "space_group": "C2/m", "cell": {"a": 8.65, "b": 4.062, "c": 5.022, "beta": 125.48}, "sites": [["Fe", "2a", 0, 0, 0], ["Fe", "4i", 0.3276, 0, 0.1522], ["Fe", "4i", 0.3393, 0, 0.6642], ["Ga", "2c", 0, 0, 0.5]]}}, "notes_on_the_results": {"notes": ["Another structure of this formula, one from Alexandria in space group Cmmm, lies 23 meV per atom above the crystal.", "The relaxed crystal is itself among the listed phases, one built by analogy with a form of Fe₄GaAl."]}, "run_times": {"relaxation_and_ground_state": ["The learned potential PET-OMat, first guess at the structure, which DFT may not use (6 atoms): 8 s on 4 vCPUs (Intel Xeon).", "r²SCAN single point, 7 runs (6 atoms): from 9 s (135 k-points, spin-polarised) to 36 s (600 k-points, spin-polarised, light settings) on 4 vCPUs (AMD EPYC), summing to 2.0 min.", "r²SCAN single point, 22 runs (spin-polarised): from 8 s to 24 s (both of those: 12 atoms, 300 k-points, light settings) on 16 vCPUs (AMD EPYC), summing to 4.7 min.", "r²SCAN relaxation, 4 runs (spin-polarised): from 15 s (6 atoms, 576 k-points, 6 steps) to 71 s (12 atoms, 320 k-points, 11 steps) on 16 vCPUs (AMD EPYC), summing to 2.2 min.", "r²SCAN single point, with its SCF unconverged (12 atoms, 300 k-points, spin-polarised, light settings): 2.1 min on 16 vCPUs (AMD EPYC).", "r²SCAN single point (12 atoms, 300 k-points, spin-polarised, light settings): 3.3 min on 16 vCPUs (AMD EPYC).", "r²SCAN single point with band energies, 2 runs (6 atoms, 1,152 k-points, spin-polarised): 13 s (bands at 389 k-points) and 26 s (bands at 388 k-points) on 16 vCPUs (AMD EPYC).", "Together these used 3.6 vCPU-hours."]}}